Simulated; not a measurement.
{"formula": "BiCrTeO6", "space_group": "P-31c", "property": "band gap and magnetic moments under pressure", "method": {"name": "r²SCAN+U (U = 1 eV on Cr), from cells of slightly less and more volume with the shape and atoms relaxed, at 0 K", "program": "dft", "known_error": "In our tests of r²SCAN on nine mostly stiff crystals without moments, the gap's dE/d ln V was on average 1.0 eV from the measured one and its dE/dP 7 meV per GPa, though a soft crystal's error per GPa can be many times that, and those tests say nothing of a magnet's slopes."}, "notes": ["The slopes leave out spin–orbit coupling, which can change them.", "The remaining notes are on the crystal's structure and ground state.", "In our tests on oxides, the gap in r²SCAN with a U missed measured ones by 0.5 eV on average, and was about as often too wide as too narrow.", "With spin–orbit coupling a gap in r²SCAN+U is usually too narrow, so it needn't be nearer the real one than the gap without.", "r²SCAN+U can choose the wrong magnetic order, or give one to a crystal that really has none."], "caution": "The crystal's structure or ground state is in some doubt; see the notes after the results.", "structure": {"cell": {"a": 5.179, "c": 9.972}, "sites": [["Bi", "2b", 0, 0, 0], ["Cr", "2c", "1/3", "2/3", 0.25], ["Te", "2d", "2/3", "1/3", 0.25], ["O", "12i", 0.008, 0.3732, 0.6426]], "relaxed_in": "r²SCAN+U (U = 1 eV on Cr)", "starting_structure": "a calculated one from the Materials Project"}, "values": {"gap_slope_with_pressure_meV_per_GPa": 13.5, "gap_slope_with_log_volume_eV": -1.98, "least_direct_gap_slope_with_log_volume_eV": -2.12, "log_moment_slope_with_log_volume": 0.12, "hydrostatic_bulk_modulus_GPa": 147}, "ground_state": {"method": "r²SCAN+U", "program": "dft", "energy_above_hull_meV_per_atom": 0, "band_gap_eV": 2.59, "band_gap_with_spin_orbit_eV": 2.33, "magnetic_order": "antiferromagnetic"}, "notes_on_the_results": {"notes": ["With 2% less and more volume (steps of 0.02 in ln V), and the shape and atoms relaxed, in the same magnetic order, the pressure changes by +3.06 and −2.80 GPa, which is a bulk modulus of 147 GPa. Each 1% of volume changes a by 0.22% and c by 0.56%.", "The r²SCAN+U gap changes by +37 meV when squeezed and by −42 meV when stretched, so dE/d ln V is −1.98 eV and dE/dP is 13.5 meV per GPa.", "The least direct gap changes by +39 meV when squeezed and by −46 meV when stretched, so its dE/d ln V is −2.12 eV and its dE/dP is 14.5 meV per GPa.", "The integral of the spin density's size, which is 0.35 μB per atom, changes by −0.24% when squeezed and by +0.24% when stretched, so d ln m/d ln V is 0.12.", "The remaining notes are on the crystal's structure and ground state.", "The ground state's band edges weren't searched for again with spin–orbit coupling, so its gap with that may be too wide."]}, "run_times": {"this_property": ["r²SCAN+U relaxation in a fixed cell, 7 runs (36 atoms, 90 k-points, spin-polarised): from 36 s (2 steps) to 80 s (5 steps) on 16 vCPUs (AMD EPYC), summing to 7.2 min.", "r²SCAN+U single point with band energies, 3 runs (36 atoms, 90 k-points, bands at 66 k-points, spin-polarised): 54 to 62 s each on 16 vCPUs (AMD EPYC), summing to 2.9 min.", "Together these used 2.7 vCPU-hours."]}}